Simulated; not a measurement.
{"formula": "Pd3Cu7", "space_group": "C2/m", "property": "electric field gradients and quadrupole couplings", "method": {"name": "r²SCAN", "program": "our DFT code", "known_error": "In our tests on 74 crystals, 83 quadrupole couplings of various elements lay typically 10% from the measured ones, and within 25% four times in five, though small ones can be far off."}, "notes": ["The gradients are for atoms at rest. Vzz is the tensor's principal value of largest size. A coupling is the size of eQVzz/h, for the isotope's tabulated quadrupole moment Q (Stone, IAEA, INDC(NDS)-0833, 2021). A site's number counts its element's sites in the structure's order."], "caution": "Some of these results are doubtful; see the notes after them.", "structure": {"cell": {"a": 13.3, "b": 3.747, "c": 5.191, "beta": 103.64}, "sites": [["Pd", "2a", 0, 0, 0], ["Pd", "4i", 0.197, 0, 0.6084], ["Cu", "2c", 0, 0, 0.5], ["Cu", "4i", 0.1997, 0, 0.1011], ["Cu", "4i", 0.4001, 0, 0.194], ["Cu", "4i", 0.4019, 0, 0.6952]], "relaxed_in": "r²SCAN", "starting_structure": "a calculated one from the Alexandria database"}, "values": {"sites": {"Pd1": {"Vzz_1e21_V_per_m2": 0.91, "asymmetry": 0.36, "isotope": "105Pd", "quadrupole_coupling_size_MHz": 14.6, "highest_NQR_line_MHz": 4.27}, "Pd2": {"Vzz_1e21_V_per_m2": 2.23, "asymmetry": 0.1, "isotope": "105Pd", "quadrupole_coupling_size_MHz": 35.6, "highest_NQR_line_MHz": 10.7}, "Cu1": {"Vzz_1e21_V_per_m2": 2.57, "asymmetry": 0.02, "Vzz_axis": "along b", "isotope": "63Cu", "quadrupole_coupling_size_MHz": 13.7, "highest_NQR_line_MHz": 6.85}, "Cu2": {"Vzz_1e21_V_per_m2": -1.25, "asymmetry": 0.56, "Vzz_axis": "at 28° to its shortest bond (to Pd)", "isotope": "63Cu", "quadrupole_coupling_size_MHz": 6.66, "highest_NQR_line_MHz": 3.5}, "Cu3": {"Vzz_1e21_V_per_m2": 2.81, "asymmetry": 0.17, "Vzz_axis": "at 45° to its shortest bond (to Cu)", "isotope": "63Cu", "quadrupole_coupling_size_MHz": 14.9, "highest_NQR_line_MHz": 7.51}, "Cu4": {"Vzz_1e21_V_per_m2": 2.13, "asymmetry": 0.03, "Vzz_axis": "at 47° to its shortest bond (to Cu)", "isotope": "63Cu", "quadrupole_coupling_size_MHz": 11.3, "highest_NQR_line_MHz": 5.66}}}, "ground_state": {"method": "r²SCAN", "program": "our DFT code", "energy_above_hull_meV_per_atom": 4, "magnetic_order": "none"}, "notes_on_the_results": {"notes": ["By Löwdin's projections, Cu1's d orbitals hold 9.79 electrons, and dxy + dx²−y² − (dxz + dyz)/2 − dz² is −0.01, with z along the axis of Vzz; Cu3's d orbitals hold 9.80 electrons, and dxy + dx²−y² − (dxz + dyz)/2 − dz² is 0.00, with z along the axis of Vzz; Cu4's d orbitals hold 9.79 electrons, and dxy + dx²−y² − (dxz + dyz)/2 − dz² is 0.00, with z along the axis of Vzz. These counts move charge from anions to cations, so they compare only between sites with like neighbours, and to about 0.03 electron. A positive imbalance makes Vzz more positive, but uneven p orbitals, which aren't counted, often outweigh it.", "The gradient at Pd1 and Pd2 is what is left of large parts that cancel. In our repeats of gradients over 0.3 × 10²¹ V/m² that passed our other checks, our DFT code's and VASP's sizes differed by over a quarter at 3 of 36 sites of Pd and 12 of 55 of Pt.", "At Pd1 and Pd2, a coarser mesh of k-points may change the gradient by up to a quarter, or by 0.04 × 10²¹ V/m² where it is small."]}, "run_times": {"this_property": ["Our DFT code, r²SCAN single point with electric field gradients, 2 runs (10 atoms): 37 s (1,600 k-points) and 72 s (3,600 k-points) on 16 vCPUs (AMD EPYC).", "Our DFT code, r²SCAN single point (10 atoms, 768 k-points): 28 s on 16 vCPUs (AMD EPYC).", "Together these used 37 vCPU-minutes."]}}